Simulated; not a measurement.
{"formula": "GaPO3S", "space_group": "P1", "property": "orbital make-up of the electronic states", "method": {"name": "r²SCAN, with Löwdin's projections of the states", "program": "our DFT code", "known_error": "In our tests on 61 crystals, our DFT code and VASP agreed within 0.05 eV on a centre and 1 point on a share nine times in ten, but another choice of orbitals often changes a share by 10 to 60% of itself, and typically moves a centre by 0.1 eV, or by 0.3 for an early metal's d and 0.7 for a metal's p."}, "notes": ["Our DFT code projects the states on free atoms' orbitals, made orthogonal by Löwdin's method, and our own script averages over energy, so counts and shares are approximate.", "A shell's centre is the mean energy of the middle 80% of its filled states, over all its element's atoms, and its marks are the means around their 10% and 90% points. Its count includes its share of the bonds, so a formally empty shell has one too.", "What a shell has below the lowest energy that is counted, as in the 2s bands of N, O and F, is left out, so its count can be short.", "Energies are from the valence-band top, and states are counted down to −12 eV, or −17 for Ga 4s. A shell may have gaps between its marks, so its centre is a mean and needn't be a level. Weight in a distant band can pull a mark far out, and the centre too.", "The shares of the highest filled and the lowest empty state are means over any states that are degenerate with them. Those within 0.3 eV can differ, since a flatter band nearby can outweigh that state.", "The rest of the states lies in shells that aren't named, such as most elements' outer s, or in no orbital, as between the atoms.", "The remaining notes are on the crystal's structure and ground state.", "The gap in r²SCAN is typically 20 to 30% too narrow, by our tests."], "structure": {"cell": {"a": 4.85, "b": 5.02, "c": 5.343, "alpha": 113.94, "beta": 92.69, "gamma": 117.66}, "sites": [["Ga", "1a", 0, 0, 0], ["P", "1a", 0.7447, 0.4918, 0.2382], ["O", "1a", 0.4117, 0.2733, 0.2646], ["O", "1a", 0.7332, 0.7451, 0.1532], ["O", "1a", 0.8479, 0.2773, 0.0122], ["S", "1a", 0.1071, 0.7341, 0.6072]], "relaxed_in": "r²SCAN", "starting_structure": "a calculated one from the Open Quantum Materials Database"}, "values": {"filled_shells": {"Ga 4s": {"electrons_per_atom": 0.6, "centre_eV": -7.44, "lower_mark_eV": -11.3, "upper_mark_eV": -2.3}, "Ga 4p": {"electrons_per_atom": 0.9, "centre_eV": -4.77, "lower_mark_eV": -8.0, "upper_mark_eV": -1.4}, "P 3p": {"electrons_per_atom": 1.2, "centre_eV": -5.57, "lower_mark_eV": -7.3, "upper_mark_eV": -2.9}, "O 2p": {"electrons_per_atom": 4.9, "centre_eV": -3.66, "lower_mark_eV": -7.4, "upper_mark_eV": -1.5}, "S 3p": {"electrons_per_atom": 4.5, "centre_eV": -1.53, "lower_mark_eV": -5.2, "upper_mark_eV": -0.2}}, "shares_within_0.3_eV_of_the_valence_band_top_percent": {"S 3p": 80, "O 2p": 15, "Ga 4p": 2, "P 3p": 1, "the rest": 2}, "shares_within_0.3_eV_of_the_conduction_band_bottom_percent": {"Ga 4s": 42, "S 3p": 13, "O 2p": 8, "Ga 4p": 3, "P 3p": 1, "the rest": 34}, "shares_of_the_highest_filled_state_percent": {"S 3p": 80, "O 2p": 17, "Ga 4p": 1, "P 3p": 1, "the rest": 2}, "shares_of_the_lowest_empty_state_percent": {"Ga 4s": 44, "S 3p": 12, "O 2p": 7, "the rest": 36}}, "ground_state": {"method": "r²SCAN", "program": "our DFT code", "energy_above_hull_meV_per_atom": 57, "magnetic_order": "none"}, "run_times": {"this_property": ["Our DFT code, r²SCAN single point with density of states (6 atoms, 252 k-points, 2,352-point k-mesh for the density of states): 30 s on 16 vCPUs (AMD EPYC)."]}}